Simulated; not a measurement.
{"formula": "Rb6GeBr8", "space_group": "R-3", "property": "orbital make-up of the electronic states", "method": {"name": "r²SCAN+rVV10, with Löwdin's projections of the states", "program": "our DFT code", "known_error": "In our tests on 61 crystals, our DFT code and VASP agreed within 0.05 eV on a centre and 1 point on a share nine times in ten, but another choice of orbitals often changes a share by 10 to 60% of itself, and typically moves a centre by 0.1 eV, or by 0.3 for an early metal's d and 0.7 for a metal's p."}, "notes": ["Our DFT code projects the states on free atoms' orbitals, made orthogonal by Löwdin's method, and our own script averages over energy, so counts and shares are approximate.", "A shell's centre is the mean energy of the middle 80% of its filled states, over all its element's atoms, and its marks are the means around their 10% and 90% points. Its count includes its share of the bonds, so a formally empty shell has one too.", "Energies are from the valence-band top, and states are counted down to −17 eV. A shell may have gaps between its marks, so its centre is a mean and needn't be a level. Weight in a distant band can pull a mark far out, and the centre too.", "The shares of the highest filled and the lowest empty state are means over any states that are degenerate with them. Those within 0.3 eV can differ, since a flatter band nearby can outweigh that state.", "The rest of the states lies in shells that aren't named, such as most elements' outer s, or in no orbital, as between the atoms. Most metals' empty p shells aren't projected on, so their neighbours' counts and shares take in part of that weight.", "These states are calculated without spin–orbit coupling, which would split Br 4p and Rb 4p.", "The remaining notes are on the crystal's structure and ground state.", "The gap of a halide in r²SCAN+rVV10 is typically 25 to 35% too narrow, by our tests."], "values": {"filled_shells": {"Rb 4p": {"electrons_per_atom": 6.0, "centre_eV": -9.67, "lower_mark_eV": -9.9, "upper_mark_eV": -9.5}, "Ge 4s": {"electrons_per_atom": 2.0, "centre_eV": -5.82, "lower_mark_eV": -7.9, "upper_mark_eV": -0.1}, "Ge 4p": {"electrons_per_atom": 1.6, "centre_eV": null, "lower_mark_eV": null, "upper_mark_eV": -2.6}, "Br 4p": {"electrons_per_atom": 5.7, "centre_eV": -1.33, "lower_mark_eV": -2.4, "upper_mark_eV": -0.7}}, "shares_within_0.3_eV_of_the_valence_band_top_percent": {"Br 4p": 75, "Ge 4s": 22, "the rest": 3}, "shares_within_0.3_eV_of_the_conduction_band_bottom_percent": {"Ge 4p": 60, "Br 4p": 18, "the rest": 21}, "shares_of_the_highest_filled_state_percent": {"Br 4p": 75, "Ge 4s": 23, "the rest": 2}, "shares_of_the_lowest_empty_state_percent": {"Ge 4p": 51, "Br 4p": 15, "the rest": 33}}, "structure": {"cell": {"a": 9.857, "c": 19.663}, "sites": [["Rb", "18f", 0.0181, 0.4057, 0.9196], ["Ge", "3a", 0, 0, 0], ["Br", "6c", 0, 0, 0.3449], ["Br", "18f", 0.0087, 0.2413, 0.0825]], "relaxed_in": "r²SCAN+rVV10", "starting_structure": "a calculated one from the Alexandria database"}, "ground_state": {"method": "r²SCAN+rVV10", "program": "our DFT code", "energy_above_hull_meV_per_atom": 33, "magnetic_order": "none"}, "notes_on_the_results": {"notes": ["Part of Ge 4p lies far down, among the s bands, which pull its lower mark down to −12.8 eV, and can pull its centre too, which comes out at −3.59 eV, so neither is given as a value.", "The highest energy at which Rb 4p holds most of the states is −9.50 eV, and the next band begins 2.50 eV above that."]}, "run_times": {"this_property": ["Our DFT code, r²SCAN+rVV10 single point with density of states (15 atoms, 4×4×4 k-mesh, 7×7×7 k-mesh for the density of states): 46 s on 16 vCPUs (Intel Xeon)."]}}